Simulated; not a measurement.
{"formula": "ZnP2", "space_group": "P2_1/c", "property": "surface energy and band edges", "of": {"face": "(0 0 1)", "termination": "P, with P at 0.09 Å and ZnP at 0.33 Å beneath it as cut"}, "method": {"name": "r²SCAN on a slab, with HSE06 for the band edges that are marked so", "program": "dft", "known_error": "In our tests on ten faces, ionisation energies were on average 0.4 eV off in HSE06 and 0.8 in r²SCAN, and up to 1.1 and 1.7 too low (MgO), and seven faces' affinities 0.3 and 0.4 eV off on average, and up to 0.9 and 1.2; the surface energy is untested."}, "notes": ["The band edges are the crystal's own, and leave out the face's states in the gap.", "The cut breaks 6.3 Zn–P (2.33 to 2.41 Å) and 3.1 P–P (2.22 Å) bonds per nm², for the two new faces together.", "The slab is bare and stoichiometric. A learned potential (PET-OMat) chose its cut and starting positions, from which r²SCAN relaxed it, with its middle held. A reconstruction may have been missed."], "values": {"surface_energy_J_per_m2": 0.82, "ionisation_energy_eV": 5.24, "electron_affinity_eV": 4.27, "ionisation_energy_hse06_eV": 5.43, "electron_affinity_hse06_eV": 3.99, "gap_at_face_eV": 0.45, "empty_surface_states_below_conduction_bottom_eV": 0.52, "tensile_surface_stress_averaged_over_directions_N_per_m": -0.5, "outer_atoms_move_out_from_slab_middle_A": {"P": -0.18}}, "structure": {"cell": {"a": 8.811, "b": 7.264, "c": 7.534, "beta": 102.35}, "sites": [["Zn", "4e", 0.082, 0.2472, 0.3945], ["Zn", "4e", 0.3923, 0.5962, 0.2244], ["P", "4e", 0.0766, 0.7439, 0.8949], ["P", "4e", 0.2351, 0.5191, 0.4401], ["P", "4e", 0.242, 0.5157, 0.9283], ["P", "4e", 0.3756, 0.573, 0.7166]], "relaxed_in": "r²SCAN", "starting_structure": "a calculated one from the Materials Project", "slab": {"atoms": 72, "thickness_A": 22.1, "surface_cell": {"a": 7.26, "b": 8.81, "gamma": 90.0}}}, "ground_state": {"method": "r²SCAN", "program": "dft", "energy_above_hull_meV_per_atom": 0, "magnetic_order": "none"}, "notes_on_the_results": {"notes": ["Another cut of this face gives 0.8 J/m².", "The remaining notes are on the crystal's structure and ground state.", "At its size, the gap in r²SCAN is typically 20 to 40% too narrow, by our tests, and can be under half the real one."]}, "run_times": {"this_property": ["The learned potential PET-OMat, first guess at the structure, which DFT may not use (24 atoms): 8 s on 4 vCPUs (Intel Xeon).", "The learned potential PET-OMat, screening and relaxations of candidate slabs, 4 runs: from 77 s (at most 128 atoms, 1 face) to 8.4 min (at most 128 atoms, 14 faces) on 16 vCPUs (AMD EPYC), summing to 14 min.", "r²SCAN relaxation in a fixed cell, 8 runs (cell with vacuum): from 54 s (48 atoms, 6 k-points, 4 steps) to 6.7 min (72 atoms, 12 k-points, 4 steps) on 16 vCPUs, summing to 22 min.", "r²SCAN single point, 15 runs: from 7 s (24 atoms, 4×4×4 k-mesh) to 2.8 min (72 atoms, 16 k-points, cell with vacuum) on 16 vCPUs, summing to 13 min.", "r²SCAN single point with band energies, 4 runs (72 atoms, cell with vacuum): from 89 s to 3.8 min (both of those: 16 k-points, bands at 16 k-points) on 16 vCPUs (AMD EPYC), summing to 9.6 min.", "r²SCAN single point with band energies, 2 runs (24 atoms, bands at 1 k-point): 13 s (36 k-points) and 14 s (40 k-points) on 4 vCPUs (AMD EPYC).", "HSE06 single point with band energies (24 atoms, 36 k-points, bands at 1 k-point): 2.5 min on 32 vCPUs (AMD EPYC).", "HSE06 single point, 4 runs (48 atoms, cell with vacuum): from 13 min (6 k-points) to 25 min (9 k-points) on 16 vCPUs (AMD EPYC), summing to 75 min.", "Together these used 37 vCPU-hours.", "These runs were for 4 cuts of its faces together."]}}